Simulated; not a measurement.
{"formula": "Cs2AgSb", "space_group": "Cmcm", "property": "band gap", "method": {"name": "HSE06, without phonons or spin–orbit coupling, but for the values that name the coupling", "program": "dft", "known_error": "In our tests on 80 compounds of Cu or Ag, HSE06 missed the measured gap by 0.35 eV on average, and was usually too narrow."}, "notes": ["The change that spin–orbit coupling makes to the gap is from HSE06 made self-consistent with it.", "Coordinates of k are in the reciprocal axes of the conventional cell."], "values": {"band_gap_eV": 1.74, "gap_type": "indirect, but nearly direct", "valence_top_at": "Γ", "conduction_bottom_at": "zone-boundary point k = (0.5, 0.5, 0)", "least_direct_gap_eV": 1.76, "least_direct_gap_at": "Γ", "band_gap_with_spin_orbit_eV": 1.73, "least_direct_gap_with_spin_orbit_eV": 1.74}, "structure": {"cell": {"a": 11.53, "b": 8.424, "c": 6.721}, "sites": [["Cs", "8g", 0.169, 0.3454, 0.25], ["Ag", "4a", 0, 0, 0], ["Sb", "4c", 0, 0.7511, 0.25]], "relaxed_in": "r²SCAN+rVV10", "starting_structure": "a calculated one from the Open Quantum Materials Database"}, "ground_state": {"method": "r²SCAN+rVV10", "program": "dft", "energy_above_hull_meV_per_atom": 0, "band_gap_eV": 1.36, "band_gap_with_spin_orbit_eV": 1.35, "magnetic_order": "none"}, "run_times": {"this_property": ["HSE06 single point with band energies, 2 runs (8 atoms): 9 s (3×3×3 k-mesh, bands at 1 k-point) and 18 s (60 k-points, bands at 5 k-points) on 16 vCPUs (AMD EPYC).", "HSE06+SOC single point with band energies (8 atoms, 3×3×3 k-mesh, bands at 1 k-point): 75 s on 16 vCPUs (Intel Xeon).", "Together these used 27 vCPU-minutes."]}}